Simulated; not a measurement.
{"subject": "ZnO with P on 1.39% of the Zn sites (5.9×10²⁰ cm⁻³)", "series": ["Dopants on 1.39% of the Zn sites of ZnO (5.9×10²⁰ cm⁻³)", "P on Zn in ZnO"], "host": {"name": "ZnO", "space_group": "P6_3mc", "conventional_vectors_ang": {"a": [3.235, 0.0, 0.0], "b": [-1.618, 2.802, 0.0], "c": [0.0, 0.0, 5.212]}, "about": "Its lattice was relaxed beforehand in our DFT code, with r²SCAN.", "conduction_edge_at": "Γ", "valence_edge_at": "Γ"}, "cell": {"about": "One neutral dopant in a periodic cell with the undoped lattice, so the dopants form an ordered array, all of them substitutional, with no pairs, clusters or compensating defects. It doesn't show whether so much can be dissolved, or how much of it would be active in a real sample. In particular, one neutral dopant can't form a negative DX centre by taking another's electron.", "formula": "Zn71O72P", "nearest_dopants_apart_ang": 11.2, "vectors_ang": [[-9.706, -5.604, 0.0], [-9.706, 5.604, 0.0], [0.0, 0.0, -15.635]]}, "structure": {"method": "r²SCAN in VASP 6.6.1 (our patched build), on a k-mesh of 3×3×3, through Γ, with our own optimiser. PBEsol first relaxed 6 starts with no symmetry in a cell of 72 atoms: the dopant on its site, with its neighbours moved out or in, with a bond broken in either of two ways, and shaken. r²SCAN then relaxed the lowest few there, each with the symmetry that it nearly had, and the best once more with no symmetry and a bond stretched. That search was repeated in a cell of 32 atoms, where free electrons cost more, and its best form, if new, was tried too. The lowest, and up to five others that might be lower at this concentration, were then relaxed in this cell. A form with less symmetry is taken only if it's lower by about 0.03 eV. In r²SCAN, a dopant whose valence differs from the replaced atom's began with a moment, and unless one is given lost it, or was lower without it. A hybrid's own relaxation, which wasn't run, might trap a carrier that this leaves free.", "known_error": "The search can miss a lower form for a dopant with two or more spare electrons. ", "site": "Zn site, beside 4 O", "point_group": "3m", "keeps_the_site's_symmetry": true, "dopant's_move_ang": 0.02, "bonds_ang": ["O 1.568", "O 1.568", "O 1.568", "O 1.569"], "the_replaced_atom's_bonds_ang": ["O 1.971", "O 1.971", "O 1.971", "O 1.978"], "atoms_near_the_dopant_ang": ["P 0.000 0.000 0.000", "O -1.282 -0.740 -0.517", "O 0.000 1.480 -0.517", "O 1.282 -0.740 -0.517", "O 0.000 0.000 1.569", "O 0.000 0.000 -3.254", "Zn 1.711 -0.988 2.634", "Zn -1.711 -0.988 2.634", "Zn 0.000 1.975 2.634", "Zn -3.314 0.062 0.012", "Zn 1.603 -2.901 0.012", "Zn -1.603 -2.901 0.012", "Zn 1.711 2.839 0.012", "Zn -1.711 2.839 0.012", "Zn 3.314 0.062 0.012", "Zn -1.615 -0.932 -2.758", "Zn 0.000 1.864 -2.758", "Zn 1.615 -0.932 -2.758", "O -3.222 0.007 1.947", "O 1.605 -2.794 1.947", "O -1.605 -2.794 1.947", "O 1.617 2.787 1.947", "O -1.617 2.787 1.947", "O 3.222 0.007 1.947", "O 0.000 -3.735 -0.666", "O 3.235 1.868 -0.666", "O -3.235 1.868 -0.666"], "other_forms": [{"energy_over_it_eV": 0.47, "site": "Zn site, beside 4 O", "point_group": "m", "keeps_the_site's_symmetry": false, "dopant's_move_ang": 0.05, "bonds_ang": ["O 1.655", "O 1.655", "O 1.661", "O 2.973"]}]}, "lattice_strain": {"method": "r²SCAN in VASP 6.6.1 (our patched build): the doped cell's stress, less the undoped cell's and corrected for the plane waves' cutoff and the forces left on its atoms, over the host's stiffness. This is the strain that would free the cell, to first order, averaged over the dopant's orientations. It includes the free carriers' own effect. The bands below are at the undoped lattice, and the gap's further change is the undoped host's under this strain, in r²SCAN.", "known_error": "Against measured lattices, for 17 dopants in Si, Ge, diamond, GaAs, GaSb and two oxides, the median error in the strain over the dopants' density was 0.25 Å³, or 9%, with every sign right, which passed our check. In those oxides, Nb's in SrTiO₃ was 1% too large, and Sn's in In₂O₃ 37% too small. It has no layered host.", "mean_linear_strain_percent": 0.234, "by_axis_percent": {"across c": 0.18, "along c": 0.34}, "linear_strain_over_the_dopants'_density_ang3": 3.97, "gap's_further_change_eV": -0.012}, "bands": {"method": "Each method is a self-consistent run in VASP 6.6.1 (our patched build) on the structure above, with a Gaussian smearing of 0.08 eV and no spin–orbit coupling. Our own script unfolds its orbitals by projecting them on the host's Bloch states. A doped cell's band edge is where most of the weight of the host's edge state has gone, so the dopant's own states may lie in the gap beyond it. Where the dopant splits degenerate states, an edge or valley is the mean of those that fold onto one k-point of the cell. Changes are from the same cell with no dopant, and an edge's own shift is against the mean potential at the cores of the host's atoms beyond the dopant's neighbours. A share on an atom is that of the weight within all the atoms' spheres. Carriers count as free where over half of their orbital (or 35%, if that gives a whole number of them) lies on the host's few states nearest the edge, or nearly all on its nearest dozen, and the edge itself holds some. Two filled orbitals that share one such state evenly count as one. The plane waves reach 430 eV, with the PAW files O_GW, P_GW and Zn_GW. The undoped host's Fermi surface for that many carriers comes from fine k-meshes of its primitive cell, in the same method, at 0 K, and gives the rigid bands' values. The unfolded band's shift and slope at one pair of k-points then give the values with the dopant, and those with the same carriers in a uniform background in its place. Those points lie away from the array's Bragg planes, on HSE06's surface for the nearest of 0.5, 1, 2 or 3 carriers in the cell. An ordered array also slows an orbital just by mixing in the host's states that it folds nearby, as a random alloy wouldn't. So the slope is divided by that which the same mixture of up to 14 of the nearest would have in the rigid bands. The Fermi level and the edges keep the array's repulsion between those states, except among nearly level ones, whose mean is taken. The optical mass is ne²/ε₀ωp², with ωp unscreened, so a measured plasma edge lies lower by about √ε∞. It has no enhancement by phonons. None of these functionals has the carriers' dynamical screening, which narrows a real doped crystal's gap, and only the hybrid has part of their exchange. The absorption edge is the lowest vertical transition that the carriers don't block, whether or not it's allowed, with no excitons or band tails. The band that holds no carriers is taken to shift as its edge does. The array folds host states near the conduction edge onto each other, and the dopant's self-consistent potential mixes them. The scattering potential is the root-mean-square matrix element between those that first become nearly level, about 0.54 eV from the edge and 0.40 Å⁻¹ apart, times the cell's volume. Where a second band is nearly level at the same wavevector, the mean includes the element with it too, which may be zero by symmetry. In the Born approximation the rate of scattering between them goes as its square. It isn't a mobility, and says nothing of scattering between other states. It's left out where the dopant mixes them strongly with further levels.", "known_error": "The masses missed our check against measured plasma energies: for 10 pairs of host and dopant, HSE06's median error was 32%, and the meta-GGAs' 19 to 34%. In HSE06, Mo in In₂O₃ got no mass, and counts as a miss. P in Ge was within 1%, Sn in In₂O₃ about 10% too light, C in GaAs 45% too heavy, and Nb in SrTiO₃ 65% too light. Two labs' masses for Al in ZnO themselves differ by a factor of 1.8. The rise of the absorption edge, or of the Fermi level over the valence edge, missed our check: for 10 donors in oxides and GaN, HSE06's was always above the measured one, by a median of 0.24 eV, or 82%, and the meta-GGAs' by 0.23 to 0.29 eV. It had the right order in 39 of the 41 pairs of one lab's samples that differ by over 0.05 eV. The gap's narrowing by carriers missed our check: for Si in β-Ga₂O₃ and Zn in GaAs, HSE06 gave only about 12% of that inferred from measurements, and the meta-GGAs about 5%. In our tests on F in ZnO and Al in Si, a cutoff of 620 eV with finer grids moved the meta-GGAs' change of gap, Fermi level and mass by at most 1%. For Al in 54 atoms of Si, a finer k-mesh moved HSE06's by 3%, 1% and under 1%. The array's shape matters. For 147 dopants in two shapes of cell, scaled to one concentration, r²SCAN's change of gap differed by a median of 0.012 eV (28% of it), and for one in ten by over 0.04 eV, or more than its own size. Between two shapes of cell, for 120 donors and acceptors in r²SCAN, the dopant's effect on the Fermi level differed by a median of 0.006 eV (2% of its depth), and for one in ten by over 0.04 eV (9%). Its effect on the mass differed by under 4% of the mass for nine in ten.", "r²SCAN, a meta-GGA": {"k_mesh": "3×3×3, through Γ", "spin": "It was run without spin.", "outcome": "Each dopant gives 3 free electrons to the host's conduction band, or 1.8×10²¹ cm⁻³.", "undoped_gap_eV": 1.232, "gap_change_eV": -0.108, "conduction_edge": {"shift_eV": -0.094, "weight_kept_percent": 96, "on_the_dopant_percent": 0.6}, "valence_edge": {"shift_eV": 0.014, "weight_kept_percent": 88, "on_the_dopant_percent": 0.0, "split_between": [{"shift_eV": -0.315, "weight_percent": 19}, {"shift_eV": 0.108, "weight_percent": 68}]}, "free_electrons": {"with_the_dopant": {"fermi_level_above_the_conduction_edge_eV": 1.469, "fermi_level_above_the_valence_edge_eV": 2.593, "absorption_edge's_rise_eV": 1.535, "optical_mass_in_electron_masses": 0.527, "unscreened_plasma_energy_eV": 2.15}, "undoped_in_a_uniform_background": {"gap_change_eV": -0.037, "fermi_level_above_the_conduction_edge_eV": 1.481, "absorption_edge's_rise_eV": 1.618, "optical_mass_in_electron_masses": 0.522, "unscreened_plasma_energy_eV": 2.16}, "undoped_with_rigid_bands": {"fermi_level_above_the_conduction_edge_eV": 1.471, "absorption_edge's_rise_eV": 1.645, "optical_mass_in_electron_masses": 0.523, "optical_mass_by_axis": {"across c": 0.53, "along c": 0.509}, "unscreened_plasma_energy_eV": 2.16, "states_at_the_fermi_level_per_eV_cm3": 2.6e+21}, "rigid_bands'_change_with_spin_orbit_coupling": {"fermi_level's_depth_eV": 0.0, "optical_mass_percent": 0}}, "band_at_the_fermi_surface": {"slope_over_the_undoped_band's": 0.99, "with_only_the_seven_nearest_put_down_to_the_array": 0.99, "with_the_array's_own_slowing": 0.97, "weight_kept_percent": 94, "on_the_dopant_percent": 0.4, "on_the_replaced_atom_when_undoped_percent": 0.6}, "scattering_potential_for_electrons_eV_ang3": 140.0, "notes": ["The dopant's effect on the Fermi level's depth is uncertain. Against the uniform background it's -0.01 eV by the sampled k-points, but -0.06 eV by the two cells' own k-meshes, of a depth of 1.47 eV."]}, "TASK, a meta-GGA made for band gaps": {"k_mesh": "3×3×3, through Γ", "spin": "It was run without spin.", "outcome": "Each dopant gives 3 free electrons to the host's conduction band, or 1.8×10²¹ cm⁻³.", "undoped_gap_eV": 2.066, "gap_change_eV": -0.177, "conduction_edge": {"shift_eV": -0.154, "weight_kept_percent": 96, "on_the_dopant_percent": 0.7}, "valence_edge": {"shift_eV": 0.022, "weight_kept_percent": 87, "on_the_dopant_percent": 0.0, "split_between": [{"shift_eV": -0.319, "weight_percent": 19}, {"shift_eV": 0.12, "weight_percent": 68}]}, "free_electrons": {"with_the_dopant": {"fermi_level_above_the_conduction_edge_eV": 1.417, "fermi_level_above_the_valence_edge_eV": 3.306, "absorption_edge's_rise_eV": 1.42, "optical_mass_in_electron_masses": 0.508, "unscreened_plasma_energy_eV": 2.19}, "undoped_in_a_uniform_background": {"gap_change_eV": -0.094, "fermi_level_above_the_conduction_edge_eV": 1.419, "absorption_edge's_rise_eV": 1.505, "optical_mass_in_electron_masses": 0.503, "unscreened_plasma_energy_eV": 2.2}, "undoped_with_rigid_bands": {"fermi_level_above_the_conduction_edge_eV": 1.4, "absorption_edge's_rise_eV": 1.58, "optical_mass_in_electron_masses": 0.505, "optical_mass_by_axis": {"across c": 0.513, "along c": 0.491}, "unscreened_plasma_energy_eV": 2.19, "states_at_the_fermi_level_per_eV_cm3": 2.5e+21}}, "band_at_the_fermi_surface": {"slope_over_the_undoped_band's": 0.99, "with_only_the_seven_nearest_put_down_to_the_array": 0.99, "with_the_array's_own_slowing": 0.97, "weight_kept_percent": 94, "on_the_dopant_percent": 0.4, "on_the_replaced_atom_when_undoped_percent": 0.6}, "scattering_potential_for_electrons_eV_ang3": 190.0, "notes": ["The dopant's effect on the Fermi level's depth is uncertain. Against the uniform background it's -0.00 eV by the sampled k-points, but -0.05 eV by the two cells' own k-meshes, of a depth of 1.42 eV."]}, "LAK, a meta-GGA made for gaps and bonding": {"k_mesh": "3×3×3, through Γ", "spin": "It was run without spin.", "outcome": "Each dopant gives 3 free electrons to the host's conduction band, or 1.8×10²¹ cm⁻³.", "undoped_gap_eV": 1.463, "gap_change_eV": -0.105, "conduction_edge": {"shift_eV": -0.09, "weight_kept_percent": 96, "on_the_dopant_percent": 0.6}, "valence_edge": {"shift_eV": 0.015, "weight_kept_percent": 87, "on_the_dopant_percent": 0.0, "split_between": [{"shift_eV": -0.314, "weight_percent": 20}, {"shift_eV": 0.11, "weight_percent": 67}]}, "free_electrons": {"with_the_dopant": {"fermi_level_above_the_conduction_edge_eV": 1.438, "fermi_level_above_the_valence_edge_eV": 2.795, "absorption_edge's_rise_eV": 1.507, "optical_mass_in_electron_masses": 0.524, "unscreened_plasma_energy_eV": 2.15}, "undoped_in_a_uniform_background": {"gap_change_eV": -0.015, "fermi_level_above_the_conduction_edge_eV": 1.442, "absorption_edge's_rise_eV": 1.601, "optical_mass_in_electron_masses": 0.519, "unscreened_plasma_energy_eV": 2.16}, "undoped_with_rigid_bands": {"fermi_level_above_the_conduction_edge_eV": 1.437, "absorption_edge's_rise_eV": 1.611, "optical_mass_in_electron_masses": 0.52, "optical_mass_by_axis": {"across c": 0.526, "along c": 0.508}, "unscreened_plasma_energy_eV": 2.16, "states_at_the_fermi_level_per_eV_cm3": 2.6e+21}}, "band_at_the_fermi_surface": {"slope_over_the_undoped_band's": 0.99, "with_only_the_seven_nearest_put_down_to_the_array": 0.99, "with_the_array's_own_slowing": 0.97, "weight_kept_percent": 94, "on_the_dopant_percent": 0.4, "on_the_replaced_atom_when_undoped_percent": 0.6}, "scattering_potential_for_electrons_eV_ang3": 160.0, "notes": ["The dopant's effect on the Fermi level's depth is uncertain. Against the uniform background it's -0.00 eV by the sampled k-points, but -0.06 eV by the two cells' own k-meshes, of a depth of 1.44 eV."]}, "no_result": {"HSE06": "It wasn't run in this cell."}, "agreement": "The methods agree on the number of free carriers. At the undoped lattice the gap narrows in r²SCAN, TASK and LAK. Against the rigid bands', the optical mass changes by no more than 8% in r²SCAN, TASK and LAK."}, "run_times": ["PBEsol relaxation of a doped cell in VASP, 12 runs (32 to 72 atoms): 141 to 1,815 s each on 8 vCPUs (AMD EPYC, Intel Xeon).", "r²SCAN relaxation of a doped cell in VASP, 8 runs (32 to 144 atoms): 964 to 9,882 s each on 32 vCPUs (AMD EPYC, Intel Xeon).", "r²SCAN relaxation of a doped cell in VASP, 5 runs (32 atoms): 1,312 to 2,827 s each on 16 vCPUs (AMD EPYC, Intel Xeon).", "r²SCAN bands of the doped cell in VASP (144 atoms): 3,377 s on 32 vCPUs (AMD EPYC).", "r²SCAN bands of the undoped cell in VASP (144 atoms): 2,543 s on 32 vCPUs (AMD EPYC).", "r²SCAN bands of the undoped cell with carriers in a uniform background in VASP (144 atoms): 2,017 s on 32 vCPUs (Intel Xeon).", "TASK bands of the doped cell in VASP (144 atoms): 2,678 s on 32 vCPUs (Intel Xeon).", "TASK bands of the undoped cell in VASP (144 atoms): 4,626 s on 32 vCPUs (AMD EPYC).", "TASK bands of the undoped cell with carriers in a uniform background in VASP (144 atoms): 2,107 s on 32 vCPUs (Intel Xeon).", "LAK bands of the doped cell in VASP (144 atoms): 2,740 s on 32 vCPUs (AMD EPYC).", "LAK bands of the undoped cell in VASP (144 atoms): 2,618 s on 32 vCPUs (AMD EPYC).", "LAK bands of the undoped cell with carriers in a uniform background in VASP (144 atoms): 1,949 s on 32 vCPUs (AMD EPYC).", "r²SCAN stress of the doped cell in VASP (144 atoms): 3,227 s on 32 vCPUs (Intel Xeon).", "r²SCAN stress of the undoped cell in VASP (144 atoms): 1,878 s on 32 vCPUs (Intel Xeon)."]}